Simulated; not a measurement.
{"formula": "Pb2Cd(BO3)2", "space_group": "C2/m", "property": "Bader charges", "method": {"name": "r²SCAN, with Bader's analysis of the density", "program": "our DFT code", "known_error": "In our tests on over 100 crystals, our DFT code's and VASP's mean charges of an element differed by 0.01 e in the median, and by about 0.3 e at most, in perchlorates, where our DFT code's match a calculation with all the electrons."}, "notes": ["A Bader charge is not an oxidation state: in a salt it's usually smaller, and in an alloy it also counts how the atoms share the space.", "Our own script averages the atoms' charges, and gives any maximum of the density on a bond between two like atoms of a non-metal or metalloid to those atoms.", "The values leave out spin–orbit coupling.", "The remaining notes are on the crystal's structure and ground state.", "The gap in r²SCAN is typically 20 to 30% too narrow, by our tests.", "With spin–orbit coupling a gap in r²SCAN is usually too narrow, so it needn't be nearer the real one than the gap without."], "structure": {"cell": {"a": 9.339, "b": 5.378, "c": 6.434, "beta": 118.74}, "sites": [["Pb", "4i", 0.2073, 0, 0.6866], ["Cd", "2a", 0, 0, 0], ["B", "4i", 0.458, 0, 0.24], ["O", "4i", 0.2932, 0, 0.1501], ["O", "8j", 0.0483, 0.2812, 0.2841]], "relaxed_in": "r²SCAN", "starting_structure": "a calculated one from the Alexandria database"}, "values": {"mean_charges_e": {"Pb": 1.44, "Cd": 1.39, "B": 2.39, "O": -1.51}, "mean_basin_volumes_Å3": {"Pb": 20.2, "Cd": 13.7, "B": 1.6, "O": 14.1}}, "ground_state": {"method": "r²SCAN", "program": "our DFT code", "energy_above_hull_meV_per_atom": 44, "magnetic_order": "none"}, "run_times": {"this_property": ["Our DFT code, r²SCAN single point with Bader charges (11 atoms, 288 k-points): 36 s on 4 vCPUs (Intel Xeon)."]}}